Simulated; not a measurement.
{"formula": "Sr6Ag5In", "space_group": "Immm", "property": "optical response and colour of a metal", "method": {"name": "r²SCAN", "program": "dft", "known_error": "In our tests on 21 metals, its reflectance near 633 nm missed the measured one by 4 percentage points in the median, but by 19 to 28 in copper, TiN and AuAl₂, and in an earlier test by 38 in VN."}, "notes": ["The spectrum is that of independent particles, without local fields or spin–orbit coupling. The free electrons' damping isn't calculated, but taken as 0.1 eV. The transitions between bands are smeared by 0.1 eV, and their lifetimes, which would smooth peaks and dips, are left out.", "A reflectance is a flat surface's at normal incidence, and the colour is that of its mirror reflection in daylight. They and ε are means over polarisations. The film is free-standing and has that mean ε, and the sunlight is AM1.5G. The sphere is far smaller than the wavelength, and a value for a range is a mean over photon energy. The dip is the lowest clear local minimum from 390 to 750 nm, and its place is only rough.", "r²SCAN puts the filled d bands of Ag too high, so any transitions from them begin too low, in a true metal by some tenths of an eV.", "The lowest plasmon is taken as the first energy at which ε₁ rises through zero with an ε₂ under 2, or under 5 if that zero is sharp. The strongest peak of energy loss can lie far higher."], "structure": {"cell": {"a": 5.543, "b": 7.872, "c": 16.684}, "sites": [["Sr", "4g", 0, 0.2459, 0], ["Sr", "8l", 0, 0.2511, 0.3318], ["Ag", "2b", 0, 0.5, 0.5], ["Ag", "4i", 0, 0, 0.1663], ["Ag", "4j", 0.5, 0, 0.3384], ["In", "2c", 0.5, 0.5, 0]], "relaxed_in": "r²SCAN", "starting_structure": "a calculated one from the Alexandria database"}, "values": {"unscreened_plasma_energy_of_free_electrons_eV": 3.92, "least_unscreened_plasma_energy_over_polarisations_eV": 3.42, "polarisation_of_plasmon_and_onset": "along b", "lowest_plasmon_eV": 6.99, "interband_onset_eV": null, "reflectance_percent": {"450 nm": 48, "550 nm": 39, "633 nm": 41, "650 nm": 44}, "permittivity_at_633_nm": {"ε1": -1.6, "ε2": 5.7}, "dip_in_reflectance": {"wavelength_nm": 580, "reflectance_percent": 36}, "interband_ε2": {"0.5 eV": 79, "0.75 eV": 33, "1 eV": 14, "1.25 eV": 9.1, "1.5 eV": 5.4, "2 eV": 5.8, "3 eV": 6.6, "5 eV": 4.1}, "plasmonic_quality_−ε1/ε2_at_633_nm": 0.28, "colour_CIELAB": {"L*": 69, "a*": 1, "b*": -9, "C*": 9}, "sunlight_absorbed_by_an_opaque_piece_percent": 37, "daylight_through_a_10_nm_film_percent": 47, "width_of_hyperbolic_range_eV": 0.0, "absorption_of_a_small_sphere_in_water_um2_per_um3": {"400 to 700 nm": 34, "700 to 1350 nm": 10}, "mean_interband_ε2_from_800_to_2500_nm": 23}, "ground_state": {"method": "r²SCAN", "program": "dft", "energy_above_hull_meV_per_atom": 58, "magnetic_order": "none"}, "notes_on_the_results": {"notes": ["The free electrons' plasma energy is 3.92 eV (4.0 along a, 4.3 along b and 3.4 along c). The plasmon is given for light polarised along b, where the crystal conducts best. That polarisation's ε₁ first rises through zero at 2.11 eV, but with an ε₂ of 7.5 that is too damped to count as a plasmon. The lowest zero that is sharp, or has little loss, is the plasmon at 6.99 eV. By axis, the lowest plasmons are: 7.03 eV (a zero at 2.12 eV is too damped) along a, 6.99 eV (a zero at 2.11 eV is too damped) along b and 7.05 eV (a zero at 4.28 eV is too damped) along c.", "Up to 8 eV, the mean ε₂ of the transitions between bands has local peaks of 9.5 at 2.4 eV and 4.2 at 5.0 eV. For light polarised along b, the ε₂ of the transitions between bands is already over 1 at 0.3 eV, the lowest energy that is looked at, so no onset is given. A clear window, in which it stays under 1 just above the plasmon, is looked for only where the plasmon lies under 5 eV.", "At 633 nm, depending on the polarisation, it reflects 42% along a, 39% along b and 41% along c, a contrast of 2 points by the unrounded values.", "Between 0.5 and 5 eV, a small sphere of it in water absorbs with its most prominent peak at 3.76 eV, where its cross-section for each volume is 109 μm² per μm³ and ε is −2.3 + 2.9i for the polarisation that absorbs most. The sphere's plasmon needs ε₁ near −3.5 and a small ε₂.", "From 2.12 eV to 2.34 eV, ε₁ is negative for one polarisation and positive for another, and that is the widest of several such stretches. But to count as hyperbolic it has to be larger in size than ε₂ in both, and no such range is 0.05 eV wide. Within that stretch it comes nearest at 2.32 eV, where ε is 0.39 + 9.4i along a, −0.35 + 9.5i along b and −0.36 + 8.6i along c."]}, "run_times": {"this_property": ["r²SCAN single point with independent-particle optics (12 atoms, 200 k-points, 100-point k-mesh for the optics, 214 bands, k·p interpolation between the k-points): 4.5 min on 4 vCPUs (Intel Xeon)."]}}